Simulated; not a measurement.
{"formula": "V7O13", "space_group": "P1", "property": "relaxed structure and formation energy", "method": {"name": "r²SCAN+U (U = 1 eV on V)", "program": "dft", "known_error": "On oxides and halides with a U in our tests, it missed measured formation enthalpies by 0.03 eV per atom and volumes by 1% on average. Its competing phases and elements may have used any of our builds. Put on one zero, their energies agreed within 0.13 meV per atom in nine of ten, but about one magnetic run in fifty ended in another state."}, "notes": ["DFT took every step of the relaxation. No distortion of lower symmetry was looked for, except any that an order of spins or orbitals brings, so the crystal may be unstable against one.", "The hull is built from a list of measured and predicted phases of these elements, in the same method. Most of those were relaxed by a learned potential and then loosely by DFT, which in a few left the potential's cell as it was.", "The energies of the metals with a U, and of O₂, F₂ and Cl₂, each have a shift that is fitted to measured formation enthalpies.", "A label such as V1 counts that element's sites, in the structure's order.", "The formation energy is relative to V's fitted energy and O₂'s fitted energy.", "In our tests on oxides, the gap in r²SCAN with a U missed measured ones by 0.5 eV on average, and was about as often too wide as too narrow.", "r²SCAN+U can choose the wrong magnetic order, or give one to a crystal that really has none."], "caution": "Some of these results are doubtful; see the notes after them.", "values": {"formation_energy_eV_per_atom": -2.485, "energy_above_hull_meV_per_atom": 4, "band_gap_eV": 0.17, "gap_is_direct": false, "least_direct_gap_eV": 0.27, "density_g_per_cm3": 4.65, "volume_Å3_per_atom": 10.08, "magnetic_order": "ferromagnetic", "kind_of_order_is_decided_in_this_method": true, "net_moment_μB_per_formula_unit": 9.0, "dimensions_of_bonding": 3, "is_polar": true, "nearest_neighbours_Å": {"V–O": 1.7}, "neighbours": {"V1, V2, V8, V9, V11 and V13": "6 O at 1.71 to 2.26 Å [VO₆ octahedron, uneven bonds, angles 74 to 108°]", "V3, V4, V5 and V6": "6 O at 1.74 to 2.18 Å [VO₆ octahedron, uneven bonds, angles 78 to 104°]", "V7 and V12": "6 O at 1.84 to 2.10 Å [VO₆ octahedron, uneven bonds, angles 79 to 103°]", "V10 and V14": "6 O (1 at 1.70 to 1.71 and 5 at 1.96 to 2.17 Å) [VO₆ octahedron, uneven bonds, angles 74 to 110°]", "O1, O2, O7, O8, O11, O13, O14, O18 and O25": "3 V at 1.80 to 2.06 Å", "O3, O16, O21 and O23": "3 V at 1.84 to 1.97 Å", "O4, O9, O10 and O20": "3 V (1 at 1.71 to 1.74 and 2 at 1.98 to 2.12 Å)", "O5": "3 V (1 at 1.70, 1 at 2.06 and 1 at 2.18 Å)", "O6": "3 V (1 at 1.71, 1 at 1.98 and 1 at 2.26 Å, the nearest two 127° apart)", "O12": "3 V (1 at 1.76, 1 at 1.98 and 1 at 2.03 Å)", "O15, O17, O19, O24 and O26": "4 V at 1.96 to 2.22 Å", "O22": "4 V at 1.95 to 2.15 Å"}, "shortest_distances_of_other_pairs_Å": {"V–V": 2.77}, "lowest_mixture_of_other_formulas": [{"formula": "V5O9", "space_group": "P1", "share_of_atoms": 0.7, "formation_energy_eV_per_atom": -2.499, "structure_is_from": "the Materials Project"}, {"formula": "VO2", "space_group": "P2_1/c", "share_of_atoms": 0.3, "formation_energy_eV_per_atom": -2.465, "structure_is_from": "our own calculations"}], "energy_above_that_mixture_meV_per_atom": 4}, "measured": ["Measured on V7O13 (P-1): formation enthalpy -4811.5 kJ/mol (298 K).", "Measured on V7O13 (P-1): formation enthalpy -4811.5 kJ/mol, or -2.4934 eV/atom (298 K).", "Measured on V7O13 (P-1): volume 9.93 Å³/atom (diffraction)."], "structure": {"cell": {"a": 5.478, "b": 6.966, "c": 11.205, "alpha": 96.47, "beta": 89.62, "gamma": 108.21}, "sites": [["V", "1a", 0, 0, 0], ["V", "1a", 0.002, 0.2068, 0.2571], ["V", "1a", 0.1692, 0.2186, 0.5595], ["V", "1a", 0.1795, 0.714, 0.567], ["V", "1a", 0.3723, 0.2443, 0.8452], ["V", "1a", 0.4167, 0.7606, 0.8579], ["V", "1a", 0.5748, 0.4688, 0.4107], ["V", "1a", 0.5726, 0.7701, 0.1524], ["V", "1a", 0.5788, 0.9828, 0.413], ["V", "1a", 0.5852, 0.2721, 0.1446], ["V", "1a", 0.7832, 0.4893, 0.698], ["V", "1a", 0.7799, 0.9886, 0.7028], ["V", "1a", 0.9846, 0.5041, 0.9868], ["V", "1a", 0.9957, 0.7079, 0.2637], ["O", "1a", 0.0252, 0.0848, 0.8432], ["O", "1a", 0.0784, 0.9606, 0.5966], ["O", "1a", 0.1191, 0.7772, 0.9526], ["O", "1a", 0.1626, 0.6625, 0.7159], ["O", "1a", 0.2067, 0.7909, 0.3833], ["O", "1a", 0.2466, 0.6526, 0.1484], ["O", "1a", 0.2763, 0.4805, 0.5009], ["O", "1a", 0.2871, 0.4822, 0.9082], ["O", "1a", 0.3326, 0.3232, 0.2607], ["O", "1a", 0.3713, 0.1808, 0.0259], ["O", "1a", 0.4196, 0.3208, 0.6926], ["O", "1a", 0.4636, 0.1885, 0.456], ["O", "1a", 0.4926, 0.0236, 0.8102], ["O", "1a", 0.5418, 0.8827, 0.5618], ["O", "1a", 0.5953, 0.0419, 0.2297], ["O", "1a", 0.6373, 0.8492, 0.997], ["O", "1a", 0.6633, 0.7301, 0.3232], ["O", "1a", 0.6769, 0.718, 0.7582], ["O", "1a", 0.7381, 0.5585, 0.1108], ["O", "1a", 0.7583, 0.4152, 0.8721], ["O", "1a", 0.8197, 0.5643, 0.5336], ["O", "1a", 0.8424, 0.4202, 0.2946], ["O", "1a", 0.8982, 0.2596, 0.6528], ["O", "1a", 0.9179, 0.2553, 0.0811], ["O", "1a", 0.9311, 0.1242, 0.4112], ["O", "1a", 0.9892, 0.9366, 0.1783]], "relaxed_in": "r²SCAN+U (U = 1 eV on V)", "before_relaxation": {"source": "a calculated one from the Materials Project", "space_group": "P1", "cell": {"a": 5.574, "b": 7.09, "c": 11.453, "alpha": 96.57, "beta": 90.02, "gamma": 108.19}, "sites": [["V", "1a", 0, 0, 0], ["V", "1a", 0.0008, 0.2047, 0.255], ["V", "1a", 0.1772, 0.2199, 0.5556], ["V", "1a", 0.1807, 0.714, 0.562], ["V", "1a", 0.3839, 0.2417, 0.8418], ["V", "1a", 0.4107, 0.7541, 0.855], ["V", "1a", 0.5737, 0.4654, 0.4068], ["V", "1a", 0.5767, 0.7743, 0.1501], ["V", "1a", 0.5823, 0.9787, 0.4109], ["V", "1a", 0.5914, 0.275, 0.1417], ["V", "1a", 0.7882, 0.4837, 0.6968], ["V", "1a", 0.792, 0.9847, 0.7027], ["V", "1a", 0.9912, 0.505, 0.9865], ["V", "1a", 0.9954, 0.7061, 0.2611], ["O", "1a", 0.0421, 0.0842, 0.8374], ["O", "1a", 0.0765, 0.96, 0.5947], ["O", "1a", 0.1167, 0.7723, 0.9516], ["O", "1a", 0.1691, 0.6629, 0.7101], ["O", "1a", 0.2074, 0.7858, 0.3826], ["O", "1a", 0.2485, 0.6548, 0.1477], ["O", "1a", 0.2731, 0.4764, 0.5003], ["O", "1a", 0.2862, 0.4752, 0.9079], ["O", "1a", 0.334, 0.3198, 0.2558], ["O", "1a", 0.3801, 0.1804, 0.0217], ["O", "1a", 0.4194, 0.3218, 0.6896], ["O", "1a", 0.461, 0.1837, 0.4529], ["O", "1a", 0.519, 0.0335, 0.8026], ["O", "1a", 0.5428, 0.8815, 0.557], ["O", "1a", 0.6028, 0.0465, 0.2278], ["O", "1a", 0.6396, 0.8528, 0.9973], ["O", "1a", 0.6632, 0.7302, 0.3222], ["O", "1a", 0.7002, 0.7318, 0.7458], ["O", "1a", 0.7424, 0.5612, 0.1108], ["O", "1a", 0.7616, 0.4213, 0.8701], ["O", "1a", 0.8272, 0.5599, 0.5309], ["O", "1a", 0.8436, 0.4191, 0.2914], ["O", "1a", 0.8967, 0.2443, 0.6507], ["O", "1a", 0.9238, 0.2584, 0.0812], ["O", "1a", 0.9325, 0.1215, 0.4082], ["O", "1a", 0.986, 0.9336, 0.1786]]}}, "notes_on_the_results": {"notes": ["Through its 6 O, each V shares a face with 0 to 1 V, edges with 2 to 3 V, and corners with 7 to 8 V (V–O–V 117 to 143°).", "Started from a learned potential's guess instead, DFT ends with 1 of the 40 atoms over 0.15 Å from the places that are given, by up to 0.18 Å for V. That is 41 meV higher for all 40 atoms together, though on another k-mesh.", "Another structure of this formula, one from the Materials Project in space group P-1, lies 2 meV per atom above the crystal, which counts as a tie, and has nearly the same volume.", "Occupations of the d shells' natural orbitals, out of 1 for each spin, with U = 1 eV on V: V1, majority 0.91, 0.83, 0.29, 0.26, 0.22 and minority 0.23, 0.22, 0.11, 0.09, 0.08; V2, majority 0.95, 0.38, 0.32, 0.29, 0.24 and minority 0.29, 0.26, 0.18, 0.16, 0.10; V3, majority 0.91, 0.37, 0.34, 0.33, 0.25 and minority 0.30, 0.25, 0.16, 0.14, 0.10; V4, majority 0.91, 0.40, 0.34, 0.30, 0.29 and minority 0.28, 0.26, 0.17, 0.14, 0.11. Other sites are left out.", "The electrons with a U may settle in several states, and this is the lowest that a search found in this cell.", "The band gap is indirect, from the zone-boundary point k = (0.5, −0.5, 0.5) to Γ. Both edges of the gap belong to the majority spin. The least direct gap within one spin lies at a point near k = (−0.44, 0.02, 0.06). Here k is in the reciprocal axes of the conventional cell."]}, "run_times": {"relaxation_and_ground_state": ["The learned potential PET-OMat, first guess at the structure, which DFT may not use (40 atoms): 19 s on 4 vCPUs (AMD EPYC).", "r²SCAN+U single point, 118 runs: from 18 s (40 atoms, 18 k-points, spin-polarised, light settings) to 16 min (40 atoms, 216 k-points, spin-polarised) on 16 vCPUs, summing to 4.4 h.", "r²SCAN+U search for the lowest filling of the orbitals, 4 runs (40 atoms, spin-polarised, light settings): from 80 s (8 k-points) to 21 min (6 k-points) on 4 vCPUs (AMD EPYC), summing to 36 min.", "r²SCAN+U relaxation, 18 runs (spin-polarised): from 1.7 min (40 atoms, 24 k-points, 9 steps) to 23 min (80 atoms, 60 k-points, 12 steps) on 16 vCPUs (AMD EPYC), summing to 2.7 h.", "r²SCAN+U single point, 23 runs (spin-polarised, light settings): from 1.9 min (40 atoms, 60 k-points) to 14 min (80 atoms, 30 k-points) on 16 vCPUs, summing to 2.2 h.", "r²SCAN+U single point, 2 runs (spin-polarised, light settings): 6.6 min (40 atoms, 80 k-points) and 11 min (80 atoms, 30 k-points) on 32 vCPUs (AMD EPYC).", "r²SCAN+U single point, with its SCF unconverged, 2 runs (spin-polarised, light settings): 9.1 min (40 atoms, 80 k-points) and 16 min (80 atoms, 30 k-points) on 16 vCPUs (AMD EPYC).", "r²SCAN+U single point with band energies, 3 runs (40 atoms, 105 k-points, spin-polarised): from 2.0 min (bands at 15 k-points) to 4.4 min (bands at 194 k-points) on 16 vCPUs (AMD EPYC), summing to 8.7 min.", "Together these used 169 vCPU-hours."]}}